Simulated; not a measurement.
{"formula": "Pb5V3O12F", "space_group": "P6_3/m", "property": "spin–orbit splittings at the band edges", "method": {"name": "r²SCAN with spin–orbit coupling", "program": "dft", "known_error": "In our tests on 11 semiconductors with no atom heavier than tellurium, r²SCAN's split-off energies were typically 5% under the measured ones (in Carrier and Wei, arXiv:cond-mat/0403409), while its gaps are usually too narrow, and its spin splittings have had only one test against measurement (Sakano et al., arXiv:1205.3005)."}, "notes": ["The bands, and so the gap, were made self-consistent with spin–orbit coupling, with no atom moved.", "The crystal has an inversion, which with time reversal keeps every level twofold, so no band's spins are split.", "Coordinates of k are in the reciprocal axes of the conventional cell.", "The remaining notes are on the crystal's structure and ground state.", "In our tests on thirteen oxides of pentavalent V, the gap in r²SCAN was from 13% narrower than the measured one to 30% wider, and more often wider.", "With spin–orbit coupling a gap in r²SCAN is usually too narrow, so it needn't be nearer the real one than the gap without."], "caution": "The crystal's structure or ground state is in some doubt; see the notes after the results.", "structure": {"cell": {"a": 10.194, "c": 7.431}, "sites": [["Pb", "4f", "1/3", "2/3", 0.0091], ["Pb", "6h", 0.2487, 0.0088, 0.25], ["V", "6h", 0.4024, 0.3753, 0.25], ["O", "6h", 0.1662, 0.6724, 0.25], ["O", "6h", 0.5229, 0.1202, 0.25], ["O", "12i", 0.0882, 0.3455, 0.568], ["F", "2a", 0, 0, 0.25]], "relaxed_in": "r²SCAN", "starting_structure": "a calculated one from the Materials Cloud three-dimensional crystals database, as copied in the data set Massive Atomic Diversity"}, "values": {"r²SCAN_gap_without_the_coupling_eV": 3.16, "r²SCAN_gap_with_the_coupling_eV": 3.03, "valence_top_at": "near k = (0, 0, 0.46)", "conduction_bottom_at": "K", "valence_spin_splitting_meV": 0, "valence_spin_splitting_coefficient_α_eV_Å": 0, "conduction_spin_splitting_meV": 0, "conduction_spin_splitting_coefficient_α_eV_Å": 0}, "ground_state": {"method": "r²SCAN", "program": "dft", "energy_above_hull_meV_per_atom": 0, "magnetic_order": "none"}, "notes_on_the_results": {"notes": ["Without the coupling, neither edge is a threefold level that lies clear of the other bands, so no split-off energy is given.", "The remaining notes are on the crystal's structure and ground state.", "The ground state's band edges weren't searched for again with spin–orbit coupling, so its gap with that may be too wide."]}, "run_times": {"this_property": ["r²SCAN+SOC single point with band energies (42 atoms, 3×3×3 k-mesh, with a search for the band edges over many further k-points): 46 s on 16 vCPUs (AMD EPYC)."]}}